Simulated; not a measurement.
{"material": "amorphous SiO₂/largely crystalline HfO₂ with an oxide layer of 50% La and 50% Lu", "family": "dipole layers between amorphous silica and largely crystalline hafnia", "design": {"dopant": "La", "codopant": "Lu", "share": 50}, "added_cations_1e14_per_cm2": {"La": 3.63, "Lu": 3.63}, "method": "Learned potentials made this structure. NEP89 quenched the two films, and PET-MAD relaxed them, and then, with every mass set to 25 u, melted the middle of the stack at 5000 K, held it at 3200 K for 4.5 ps, cooled it to 1400 K in 9 ps and then to 100 K, and relaxed it. r²SCAN at 500 eV (PAW, Γ point, dipole correction) then relaxed it for up to 12 steps, towards 0.12 eV/Å. Atoms tagged 0 stayed where the potentials put them, and those tagged 2 moved as one body. The undoped stacks' and crystalline oxides' values were calculated beforehand in the DFT code, with the same PAW files. A threshold shift is the vacuum step of a blank, which is the same stack with a layer of HfO₂, less this stack's.", "check_against_measurements": "This method missed its check: for six elements, differences between mean shifts were 0.32 V off, where 0.25 was allowed and predicting no change gives 0.44. That supports a large change's direction, and not its size. The other quantities are unchecked. No measured shift was compared for Lu.", "limits": "There is no silicon channel, gate metal or fixed charge, and the layer was put at the interface by hand. The potentials have no explicit long-range electrostatics. PET-MAD's energies favour large dipoles more than r²SCAN's do, so it probably exaggerates differences between layers. The slab's free faces can set its gap. The melt's height is fixed by an assumed volume for each oxide, which the added thickness mostly repeats.", "note": "This is one small glass. Its step scatters from glass to glass by 0.6 to 1.2 V, depending on the layer, so only the mean of many is a prediction. A state's shares are as the DFT code divides it among the atoms, and another division would give other shares.", "zero_of_the_shifts": "The blank only adds HfO₂ to HfO₂, which should shift nothing, yet its vacuum step lies 0.26 ± 0.05 V from that of the stack with no layer, for an unknown cause. So the zero of these shifts is unsure by about that much, and those from the blank were mostly more negative than the measured ones.", "threshold_shift_of_all_cells_V": {"mean": -0.413, "standard_error": 0.068, "cells": 128, "mean_from_the_stack_with_no_layer": -0.148}, "r2SCAN": {"vacuum_step_hafnia_less_silica_eV": -1.154, "slab_gap_eV": 4.009, "highest_filled_state_shares": {"O": 0.9, "Si": 0.01, "Hf": 0.01, "Lu": 0.04, "La": 0.05}, "lowest_empty_state_shares": {"O": 0.44, "Si": 0.0, "Hf": 0.52, "Lu": 0.02, "La": 0.02}, "threshold_shift_V": -0.675, "largest_force_left_eV_per_angstrom": 1.041, "dopants": {"La": {"effective_coordination_number": 5.71, "oxygen_bond_angstrom": 2.463, "share_of_its_oxygens_on_Si": 0.73, "share_of_its_oxygens_on_Hf": 0.41}, "Lu": {"effective_coordination_number": 5.34, "oxygen_bond_angstrom": 2.177, "share_of_its_oxygens_on_Si": 0.4, "share_of_its_oxygens_on_Hf": 0.55}}, "Si_O_Si_bridges": 40, "oxygens_on_one_Si": 16, "O_O_bonds": 0}, "structure_from_the_learned_potentials": {"cell_angstrom": [10.5, 10.5, 29.0], "elements": "O O Si O O Si O O O O Si Si O Si O O Si Si Si O Si O O O Si Si O O O O Si Si O O O O Si O O O O O Si O Si Si O Si O O O O Si O O O O O O O O Si O Si Si Si O O Si O O O O O Hf O O O O O O Hf Hf Hf Hf O Hf Hf O O O O O O O Hf O Hf O O O O O O Hf O Hf Hf O O Hf O Hf O O O O O Hf Hf Hf O O Hf O O O Hf O O O Hf Hf O O Hf O O O O Hf Hf O O O O O O Lu Lu La La O O O O Lu La O La O Lu O O", "tags": "10011100110111100111001010010100011010000001010000110001011001111111010121122121211112211111222221211221122211222122111111112222111221221211222211111111111111111111", "positions_angstrom": [[8.277, 3.065, 12.81], [4.109, 6.675, 7.243], [1.584, 4.051, 7.766], [8.86, 8.638, 11.731], [6.711, 4.463, 10.99], [2.92, 3.442, 10.274], [2.352, 7.379, 5.489], [8.678, 5.124, 7.383], [0.467, 3.145, 13.918], [9.05, 2.805, 9.338], [1.629, 8.667, 6.21], [7.69, 4.527, 12.29], [10.495, 9.914, 13.144], [1.169, 9.502, 9.137], [6.685, 4.788, 13.597], [1.655, 8.47, 7.836], [7.398, 9.168, 8.299], [3.848, 10.078, 11.761], [8.102, 9.963, 11.229], [4.855, 10.26, 13.082], [3.836, 0.393, 6.068], [2.869, 3.189, 7.298], [3.736, 8.479, 11.495], [0.127, 3.354, 7.602], [4.584, 7.187, 11.972], [7.943, 5.652, 6.019], [7.91, 9.407, 5.199], [0.588, 8.729, 10.449], [6.96, 10.434, 7.379], [4.617, 0.388, 10.513], [5.672, 6.67, 7.662], [6.789, 10.482, 5.758], [5.194, 10.15, 5.518], [2.648, 9.924, 9.525], [7.29, 0.159, 12.432], [5.534, 3.272, 6.424], [10.49, 8.689, 11.98], [0.074, 8.82, 5.722], [6.182, 8.06, 8.358], [6.534, 6.389, 6.331], [7.602, 4.289, 5.146], [2.514, 9.981, 5.816], [3.943, 3.288, 6.068], [2.7, 1.948, 9.702], [9.007, 8.393, 5.925], [6.202, 0.478, 13.595], [3.984, 0.674, 7.673], [2.973, 6.073, 6.237], [8.116, 2.613, 7.049], [3.692, 1.853, 5.314], [0.356, 2.424, 11.147], [1.849, 4.339, 9.38], [9.042, 3.619, 7.897], [3.614, 4.779, 5.414], [7.008, 1.477, 5.114], [6.086, 7.609, 12.304], [8.846, 6.849, 5.372], [2.752, 3.841, 11.825], [6.676, 10.158, 14.94], [8.65, 8.45, 7.523], [5.913, 5.393, 8.63], [3.591, 0.687, 9.26], [9.151, 0.69, 10.972], [10.066, 1.647, 9.977], [1.557, 3.382, 15.112], [5.455, 4.928, 10.099], [0.483, 7.418, 12.84], [0.262, 0.433, 9.001], [7.038, 2.917, 5.883], [7.475, 9.687, 9.796], [1.665, 5.462, 6.988], [1.467, 8.511, 15.655], [0.53, 5.922, 23.88], [4.782, 5.556, 15.785], [0.238, 2.475, 18.299], [8.17, 7.663, 21.871], [5.45, 0.668, 22.066], [1.998, 4.957, 14.85], [8.215, 2.411, 23.826], [2.004, 5.663, 19.645], [0.525, 2.422, 23.885], [5.505, 2.138, 18.214], [5.233, 5.872, 17.684], [3.275, 4.148, 19.788], [8.231, 4.197, 19.737], [0.523, 9.425, 23.886], [6.922, 4.163, 23.453], [3.07, 7.556, 19.659], [0.957, 2.972, 16.557], [9.191, 1.149, 17.983], [8.708, 1.56, 14.957], [9.793, 4.313, 18.386], [8.17, 4.16, 21.868], [8.214, 9.408, 23.832], [5.449, 4.168, 22.063], [1.672, 7.673, 23.457], [0.2, 0.67, 22.069], [10.356, 9.399, 18.225], [2.92, 7.679, 21.87], [9.165, 5.884, 20.349], [9.444, 2.417, 20.192], [8.17, 0.66, 21.873], [5.449, 7.671, 22.065], [8.485, 7.125, 15.049], [2.909, 0.748, 19.599], [0.198, 7.672, 22.07], [4.334, 2.418, 22.352], [6.921, 7.663, 23.456], [6.61, 2.302, 16.517], [6.905, 2.565, 19.66], [1.67, 0.673, 23.46], [8.219, 5.907, 23.826], [9.586, 2.417, 22.355], [7.1, 5.128, 18.374], [5.773, 2.416, 23.88], [2.966, 9.424, 23.831], [4.433, 5.95, 20.114], [1.181, 0.426, 18.512], [8.306, 6.211, 16.811], [7.815, 0.482, 16.447], [7.519, 3.184, 14.816], [3.954, 0.952, 17.954], [9.762, 7.37, 17.572], [8.108, 0.847, 19.734], [2.921, 4.171, 21.867], [2.971, 5.923, 23.821], [2.968, 2.426, 23.829], [9.588, 5.917, 22.354], [4.244, 2.293, 20.217], [8.459, 4.492, 15.869], [3.913, 6.475, 13.308], [9.584, 9.42, 22.358], [6.919, 0.663, 23.458], [9.293, 9.654, 19.89], [5.777, 5.916, 23.877], [4.338, 5.92, 22.349], [3.619, 7.101, 17.757], [0.2, 4.168, 22.069], [6.766, 0.33, 18.289], [4.474, 3.956, 18.137], [1.675, 4.17, 23.455], [4.333, 9.42, 22.356], [5.772, 9.416, 23.884], [2.92, 0.677, 21.874], [2.515, 0.113, 12.456], [2.88, 2.461, 14.845], [9.331, 9.656, 16.421], [5.895, 2.035, 13.885], [2.96, 6.957, 15.539], [9.881, 1.588, 12.964], [4.25, 4.094, 13.747], [0.636, 4.987, 12.341], [1.834, 2.732, 19.468], [6.581, 7.192, 16.973], [1.233, 8.191, 19.133], [8.975, 5.424, 12.037], [0.159, 6.229, 19.056], [6.172, 7.566, 14.549], [4.487, 3.663, 9.88], [2.864, 10.372, 14.762], [3.767, 9.434, 20.108], [10.102, 8.436, 14.784], [4.544, 6.068, 10.785], [4.147, 8.616, 15.159]]}, "structure_after_r2SCAN": {"cell_angstrom": [10.5, 10.5, 29.0], "elements": "O O Si O O Si O O O O Si Si O Si O O Si Si Si O Si O O O Si Si O O O O Si Si O O O O Si O O O O O Si O Si Si O Si O O O O Si O O O O O O O O Si O Si Si Si O O Si O O O O O Hf O O O O O O Hf Hf Hf Hf O Hf Hf O O O O O O O Hf O Hf O O O O O O Hf O Hf Hf O O Hf O Hf O O O O O Hf Hf Hf O O Hf O O O Hf O O O Hf Hf O O Hf O O O O Hf Hf O O O O O O Lu Lu La La O O O O Lu La O La O Lu O O", "tags": "10011100110111100111001010010100011010000001010000110001011001111111010121122121211112211111222221211221122211222122111111112222111221221211222211111111111111111111", "positions_angstrom": [[8.873, 3.213, 12.445], [4.109, 6.675, 7.243], [1.584, 4.051, 7.766], [8.855, 8.504, 11.717], [6.536, 4.341, 11.075], [2.948, 3.44, 10.218], [2.352, 7.379, 5.489], [8.678, 5.124, 7.383], [0.985, 3.034, 13.792], [9.065, 2.728, 9.331], [1.629, 8.667, 6.21], [7.905, 4.513, 11.988], [10.788, 9.439, 13.008], [1.135, 9.46, 9.088], [7.192, 4.746, 13.46], [1.655, 8.47, 7.836], [7.398, 9.168, 8.299], [3.789, 10.26, 11.974], [8.242, 9.893, 11.196], [4.836, 10.54, 13.244], [3.836, 0.393, 6.068], [2.869, 3.189, 7.298], [3.618, 8.63, 11.824], [0.127, 3.354, 7.602], [4.627, 7.335, 11.986], [7.943, 5.652, 6.019], [7.91, 9.407, 5.199], [0.518, 8.56, 10.277], [6.96, 10.434, 7.379], [4.531, 0.397, 10.608], [5.672, 6.67, 7.662], [6.789, 10.482, 5.758], [5.194, 10.15, 5.518], [2.576, 9.928, 9.567], [7.138, 0.075, 12.124], [5.534, 3.272, 6.424], [10.501, 8.324, 11.802], [0.074, 8.82, 5.722], [6.182, 8.06, 8.358], [6.534, 6.389, 6.331], [7.602, 4.289, 5.146], [2.514, 9.981, 5.816], [3.943, 3.288, 6.068], [2.761, 1.966, 9.608], [9.007, 8.393, 5.925], [6.394, 0.485, 13.488], [3.984, 0.674, 7.673], [2.973, 6.073, 6.237], [8.116, 2.613, 7.049], [3.692, 1.853, 5.314], [0.588, 2.286, 10.938], [1.822, 4.336, 9.38], [9.042, 3.619, 7.897], [3.614, 4.779, 5.414], [7.008, 1.477, 5.114], [6.128, 7.838, 12.171], [8.846, 6.849, 5.372], [2.836, 3.86, 11.754], [7.056, 10.11, 14.722], [8.65, 8.45, 7.523], [5.913, 5.393, 8.63], [3.579, 0.642, 9.276], [9.396, 0.56, 11.084], [10.079, 1.549, 9.924], [2.132, 3.256, 14.933], [5.415, 4.998, 10.095], [0.575, 6.982, 12.497], [0.206, 0.356, 8.898], [7.038, 2.917, 5.883], [7.679, 9.725, 9.73], [1.665, 5.462, 6.988], [2.009, 8.42, 15.704], [1.364, 5.472, 23.47], [5.362, 5.358, 15.535], [1.007, 1.992, 18.012], [9.005, 7.213, 21.461], [6.284, 0.218, 21.656], [2.431, 4.841, 15.107], [9.049, 1.961, 23.416], [2.75, 5.172, 19.219], [1.359, 1.972, 23.475], [6.349, 1.779, 17.866], [5.927, 5.542, 17.425], [4.041, 3.698, 19.396], [9.015, 3.78, 19.319], [1.357, 8.974, 23.476], [7.757, 3.712, 23.043], [3.718, 7.138, 19.343], [1.71, 2.384, 16.247], [9.968, 0.76, 17.546], [9.352, 1.287, 14.456], [10.535, 3.768, 17.96], [9.005, 3.71, 21.458], [9.049, 8.958, 23.422], [6.284, 3.717, 21.653], [2.507, 7.223, 23.047], [1.034, 0.22, 21.659], [11.204, 8.942, 17.647], [3.754, 7.229, 21.46], [10.072, 5.419, 19.909], [10.25, 1.944, 19.815], [9.004, 0.209, 21.463], [6.284, 7.22, 21.655], [8.939, 6.915, 14.697], [3.727, 0.326, 19.207], [1.032, 7.222, 21.66], [5.169, 1.968, 21.942], [7.755, 7.213, 23.046], [7.482, 2.096, 16.235], [7.726, 2.153, 19.294], [2.505, 0.222, 23.05], [9.054, 5.457, 23.416], [10.42, 1.967, 21.944], [7.854, 4.775, 18.019], [6.608, 1.966, 23.47], [3.8, 8.974, 23.42], [5.184, 5.524, 19.715], [2.053, -0.027, 18.035], [8.899, 5.932, 16.411], [8.546, 0.24, 16.0], [8.242, 2.992, 14.417], [4.724, 0.587, 17.494], [10.507, 6.928, 16.982], [8.933, 0.36, 19.307], [3.755, 3.72, 21.457], [3.805, 5.472, 23.411], [3.802, 1.975, 23.419], [10.422, 5.466, 21.944], [5.079, 1.838, 19.799], [9.23, 4.268, 15.459], [4.195, 6.463, 13.324], [10.418, 8.969, 21.948], [7.754, 0.212, 23.047], [10.128, 9.246, 19.412], [6.611, 5.466, 23.467], [5.172, 5.469, 21.938], [4.356, 6.828, 17.493], [1.034, 3.717, 21.659], [7.52, -0.02, 17.877], [5.249, 3.56, 17.771], [2.51, 3.72, 23.045], [5.168, 8.97, 21.946], [6.607, 8.965, 23.474], [3.755, 0.226, 21.464], [2.471, 0.448, 12.61], [3.525, 2.478, 14.564], [9.926, 9.279, 16.014], [6.422, 2.081, 13.74], [3.553, 6.766, 15.447], [10.991, 1.129, 12.802], [4.762, 4.041, 13.454], [0.48, 4.634, 11.985], [2.642, 2.232, 19.169], [7.191, 6.913, 16.732], [1.907, 7.683, 18.746], [8.938, 5.479, 11.285], [0.933, 5.688, 18.433], [6.689, 7.436, 14.339], [4.456, 3.764, 9.764], [3.534, 10.388, 15.37], [4.516, 9.002, 19.706], [10.761, 7.931, 14.566], [4.59, 6.238, 10.746], [4.687, 8.544, 15.18]]}, "run_times": ["melt and quench of 2 cells with the learned potential PET-MAD, 64 runs (164 atoms): 2,017 to 5,329 s each on 4 vCPUs (AMD EPYC, Intel Xeon).", "r²SCAN relaxation, 128 runs (164 atoms): 129 to 757 s each on 16 vCPUs (AMD EPYC, Intel Xeon).", "HSE06 single point, 4 runs (164 atoms): 446 to 732 s each on 16 vCPUs (AMD EPYC, Intel Xeon)."]}